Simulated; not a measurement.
{"formula": "Ca3YZr2N6", "space_group": "C2/m", "property": "relaxed structure and formation energy", "method": {"name": "r²SCAN", "program": "dft", "known_error": "On compounds other than oxides and halides in our tests, it missed measured formation enthalpies by 0.06 eV per atom and volumes by 1.6% on average. Its competing phases and elements may have used any of our builds. Put on one zero, their energies agreed within 0.13 meV per atom in nine of ten, but about one magnetic run in fifty ended in another state."}, "notes": ["A learned potential took the relaxation's first steps, and DFT finished it. No distortion of lower symmetry was looked for, except any that an order of spins or orbitals brings, so the crystal may be unstable against one.", "The hull is built from a list of measured and predicted phases of these elements, in the same method. Most of those were relaxed by a learned potential and then loosely by DFT, which in a few left the potential's cell as it was.", "In our tests the cohesive energies of 22 transition metals missed by 0.4 eV per atom on average, and a compound carries its elements' errors in proportion.", "The states at the Fermi level are averaged over about 0.1 eV.", "A label such as Ca1 counts that element's sites, in the structure's order.", "Our list of phases has no other structure of this formula, so none was compared."], "structure": {"cell": {"a": 5.837, "b": 10.113, "c": 5.951, "beta": 109.12}, "sites": [["Ca", "2a", 0, 0, 0], ["Ca", "4g", 0, 0.333, 0], ["Y", "2d", 0, 0.5, 0.5], ["Zr", "4h", 0, 0.167, 0.5], ["N", "4i", 0.2243, 0, 0.7207], ["N", "8j", 0.2477, 0.3253, 0.7189]], "relaxed_in": "r²SCAN", "before_relaxation": {"source": "a calculated one from the Alexandria database", "space_group": "C2/m", "cell": {"a": 5.868, "b": 10.17, "c": 5.989, "beta": 109.11}, "sites": [["Ca", "2a", 0, 0, 0], ["Ca", "4g", 0, 0.3328, 0], ["Y", "2d", 0, 0.5, 0.5], ["Zr", "4h", 0, 0.167, 0.5], ["N", "4i", 0.2252, 0, 0.7217], ["N", "8j", 0.2477, 0.3257, 0.7199]]}}, "values": {"formation_energy_eV_per_atom": -1.588, "energy_above_hull_meV_per_atom": 60, "cohesive_energy_eV_per_atom": 5.79, "band_gap_eV": 0.0, "states_at_fermi_level_per_eV_per_atom": 0.52, "unenhanced_sommerfeld_coefficient_mJ_per_K2_per_mol_of_atoms": 1.21, "density_g_per_cm3": 4.76, "volume_Å3_per_atom": 13.83, "magnetic_order": "none", "dimensions_of_bonding": 3, "is_polar": false, "nearest_neighbours_Å": {"Zr–N": 2.26, "Y–N": 2.38, "Ca–N": 2.43}, "neighbours": {"Ca1": "6 N (2 at 2.43 and 4 at 2.54 Å) [CaN₆ octahedron, angles 83 to 97°]", "Ca2": "6 N (2 at 2.43, 2 at 2.54 and 2 at 2.55 Å) [CaN₆ octahedron, angles 83 to 98°]", "Y": "6 N (4 at 2.38 and 2 at 2.39 Å) and 6 Zr at 3.37 Å [YN₆ octahedron, angles 84 to 96°]", "Zr": "6 N (4 at 2.26 and 2 at 2.27 Å), 3 Zr (2 at 3.37 and 1 at 3.38 Å) and 3 Y at 3.37 Å [ZrN₆ octahedron, angles 84 to 93°]", "N1": "2 Zr at 2.27 Å, 1 Y at 2.39 Å and 3 Ca (1 at 2.43 and 2 at 2.54 Å)", "N2": "2 Zr at 2.26 Å, 1 Y at 2.38 Å and 3 Ca (1 at 2.43, 1 at 2.54 and 1 at 2.55 Å)"}, "shortest_distances_of_other_pairs_Å": {"Ca–Ca": 3.37, "Ca–Zr": 3.42, "Ca–Y": 3.42}, "lowest_mixture_of_other_formulas": [{"formula": "CaZrN2", "space_group": "R-3m", "share_of_atoms": 0.667, "formation_energy_eV_per_atom": -1.767, "structure_is_from": "the Materials Project"}, {"formula": "CaN", "space_group": "C2/m", "share_of_atoms": 0.167, "formation_energy_eV_per_atom": -0.856, "structure_is_by_analogy": true}, {"formula": "YN", "space_group": "Fm-3m", "share_of_atoms": 0.167, "formation_energy_eV_per_atom": -1.959, "structure_is_from": "the Materials Project"}], "energy_above_that_mixture_meV_per_atom": 60}, "notes_on_the_results": {"notes": ["Through its 6 N, each Ca shares edges with 6 Ca, 2 Y and 4 Zr, and corners with 2 Y and 4 Zr. Through its 6 N, Y shares edges with 6 Ca and 6 Zr, and corners with 6 Ca. Through its 6 N, Zr shares edges with 6 Ca, 3 Y and 3 Zr, and corners with 6 Ca.", "The formation energy is relative to fcc Ca, hcp Y (ferromagnetic in r²SCAN, unlike the real metal; the moments lower that metal by about 40 meV per Y atom), ω-Zr (lower in r²SCAN than its usual form) and N₂ molecules.", "No lower state came from starting with parallel spins.", "Its Fermi level lies about 0.5 eV below a gap of about 1.2 eV, with 1 hole between them for every 12 atoms."]}, "run_times": {"relaxation_and_ground_state": ["The learned potential PET-MAD, first guess at the structure, which DFT may not use (12 atoms): 15 s on 4 vCPUs (AMD EPYC).", "r²SCAN single point, 2 runs (12 atoms): 13 s (192 k-points, light settings) and 19 s (63 k-points, spin-polarised) on 4 vCPUs (AMD EPYC).", "r²SCAN single point, 3 runs (12 atoms): from 8 s (192 k-points, spin-polarised, light settings) to 13 s (576 k-points) on 16 vCPUs (AMD EPYC), summing to 30 s.", "r²SCAN relaxation (12 atoms, 252 k-points, 5 steps): 12 s on 16 vCPUs (AMD EPYC).", "r²SCAN single point with band energies (12 atoms, 294 k-points, bands at 402 k-points): 14 s on 16 vCPUs (AMD EPYC).", "Together these used 18 vCPU-minutes."]}}